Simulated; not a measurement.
{"formula": "LaCuO2", "space_group": "R-3m", "property": "core-level shift in X-ray photoemission", "of": {"line": "La 3d", "reference": "fcc lanthanum, in space group 225"}, "method": {"name": "r²SCAN without spin–orbit coupling, with a core electron taken out of one atom in a supercell of 64 atoms, and the valence electrons relaxed (ΔSCF). Our own script subtracts the reference crystal's result", "program": "VASP 6.6.1, with our DFT code and pydefect 0.10.1 for a charged supercell's images", "known_error": "We have set no line of La against a measurement, and it may miss by more than other elements' did. In our tests on 16 lines of oxides with a gap, 11 shifts were 0.4 to 1.5 eV above the measured ones, by 1.1 on average, and the others, which were Ti's and those of the narrow-gap Bi₂O₂Se, were up to 0.8 below them."}, "notes": ["The hole leaves the supercell charged. The screening part includes a correction of +0.43 eV for its periodic images, with the electrons' permittivity of 4.2 to 4.8 that our DFT code gives in r²SCAN.", "Counted from the valence band's top, as the known error's measurements of such crystals are too, a shift tells as much of that top as of the atom's charge. Counted from the Fermi level, as most spectra are, the line would lie higher by up to that top's real distance from the conduction band. The top is r²SCAN's, whose error differs between kinds of state, so a small shift between two crystals with unlike tops may be the functional's.", "A real line of La is often split, since a hole can change the filling of the f shell or couple to it, and this gives only one energy for it. The shell needn't screen the hole here as it does in the reference, which can itself shift the line by 1 eV or more. In our tests, a second code's shift was 0.7 eV lower than VASP's for La in LaN, and 1.2 for Ce in CeO₂.", "A positive shift is a higher binding energy than the reference's. The initial-state part is from the level's depth in the ground state, and the screening part is positive where the hole is screened less well than in the reference. Satellites, vibrations and surfaces are left out.", "The level's depth is from the crystal's own cell, and the screening part from two runs of the supercell with the same settings, with the hole and without. There the hole's atom is a species of its own, and the others may have softer PAW files.", "The reference was calculated at its structure as relaxed in r²SCAN.", "The remaining notes are on the crystal's structure and ground state.", "r²SCAN binds monovalent Cu in oxides too weakly against divalent Cu and the metal, by about 0.1 eV for each Cu atom in our test against measurement. So it makes Cu₂O unstable against CuO and Cu, though the real one is stable.", "r²SCAN puts Cu's and Ag's filled d levels too high, so such a compound's gap is typically 0.8 to 1.5 eV too narrow, and can close."], "values": {"binding_energy_shift_eV": 0.56, "initial_state_part_eV": -2.6, "screening_part_eV": 3.16, "counted_from": "the valence band's top", "reference_counted_from": "the Fermi level"}, "structure": {"cell": {"a": 3.852, "c": 16.89}, "sites": [["La", "3a", 0, 0, 0], ["Cu", "3b", 0, 0, 0.5], ["O", "6c", 0, 0, 0.3937]], "relaxed_in": "r²SCAN", "starting_structure": "a measured one from the Crystallography Open Database"}, "ground_state": {"method": "r²SCAN", "program": "our DFT code", "energy_above_hull_meV_per_atom": 19, "magnetic_order": "none"}, "notes_on_the_results": {"notes": ["Only the shift is given, since we have no measured line of the reference to set a scale."]}, "run_times": {"this_property": ["Our DFT code, r²SCAN DFPT permittivity and Born charges with their ground state (4 atoms, 256 k-points, 256-point k-mesh for the field's response in a reduced basis): 2.3 min on 4 vCPUs (Intel Xeon).", "pydefect, image-charge correction: 2 s on 4 vCPUs (AMD EPYC).", "Its runs, timed or not, include those on its reference."]}}